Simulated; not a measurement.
{"material": "amorphous Ta₂O₅ on SiGe", "family": "amorphous insulators on silicon, germanium and other cubic channels", "design": {"channel": "SiGe", "host": "Ta", "guest": null, "share": 0.1, "nitrogen": 0}, "what": "one periodic stack of amorphous Ta₂O₅ and SiGe(001), with two interfaces", "formula": "Ta32Ge44O96Si44", "method": "A stack is periodic, with two abrupt interfaces on SiGe(001), and has no native oxide, interlayer, hydrogen or fixed charge. The insulator has just enough extra anions to take the electrons of the faces' cut bonds. The channel is an unstrained, ordered cell of eight atoms, and not a random alloy. The insulator was melted and quenched between the faces by the learned potential PET-MAD, with every mass set to 25 u, under restraints that keep the channel whole, its back bonds free of anions, the anions apart and the film unpolarised. Then r²SCAN relaxed it for up to about eight steps at one k-point, with the channel's inner planes held, and lined up the two sides by the potentials at their atoms. The insulator's edges are medians over 6 cells of the glass alone, which PET-MAD quenched and r²SCAN relaxed. They are from PBE0 with 1/ε∞ of exact exchange, in one snapshot of PET-MAD's zero-point and 300 K vibrations. The channel's edges are HSE06's at r²SCAN's lattice, with the valence edge raised as spin–orbit coupling raises r²SCAN's. The code is our DFT code, but for the channel's lattice and spin–orbit shift and the glass's ε∞, which are VASP's.", "check_against_measurements": {"summary": "This method failed its check, against internal photoemission from one group on 12 channels and photoemission from seven groups on silicon. Between channels, a change in the insulator's conduction edge over the channel's valence edge was 0.68 eV off (root mean square), where 0.5 was allowed and predicting no change gives 0.70. A change of insulator was 0.69 eV off for electrons, against 0.64, and 0.87 for holes, against 0.92. Without silica, both were about twice as far off as predicting no change. Against internal photoemission, the conduction edges of insulators other than silica lay 0.5 eV too low on silicon, on average, and 0.5 eV too high on germanium. Barriers for holes were 0.7 eV too high on average, and Al₂O₃'s and HfO₂'s on silicon 0.9 to 2.3 eV too high. Nine of the alloy channels weren't compared, SiGe among them. The channel's gap, which the barrier for electrons subtracts, is unchecked, as are the density, the permittivity and the bonds.", "properties": {}}, "caveats": ["The potential feels no long-range field, and it sets where the ions near the interface end up, and so the interface's dipole. Melting eight pairs again in r²SCAN moved their mean barriers by up to 0.7 eV, and the standard errors leave that out.", "A stack has a gap if r²SCAN gives it over 0.3 eV at its one k-point. The others are averaged in, and the mean is unsound if they are the majority.", "By our own rule, a cell is partly crystallised if its cations' strongest Bragg peak is over half a perfect crystal's. Glassy ones have 0.15 to 0.4 of it, and some lie between.", "The hybrid's gaps of these glasses can miss those of real films by about 2 eV either way. Silica's is 9.9 eV against a measured 8.9 (Afanas'ev and Stesmans, 2000)."], "this_stack": {"electron_barrier_ev": 0.19, "hole_barrier_ev": 4.609, "r2scan_gap_at_one_k_point_ev": 0.126}, "mean_of_all_stacks": {"electron_barrier_ev": 0.824, "hole_barrier_ev": 3.975, "percent_with_a_gap": 80.0}, "partly_crystallised": false, "strongest_bragg_peak_of_the_cations": 0.242, "mean_atom_of_the_channel_faces": {"bonds_to_insulator_anions": 2.25, "bonds_to_insulator_cations": 0.0, "bonds_along_the_face": 0.0, "share_with_under_four_bonds": 0.0}, "largest_force_left_ev_angstrom": 0.067, "quench_ps": 13.8, "structure_from_learned_potential": {"lattice_angstrom": [[11.106, 0.0, 0.0], [0.0, 11.106, 0.0], [0.0, 0.0, 31.898]], "sites_fractional": [["Si", 0.0388, 0.0215, 0.4345], ["Ge", 0.2422, 0.221, 0.4172], ["Si", 0.0068, 0.4025, 0.4551], ["Ge", 0.2707, 0.7765, 0.4349], ["Si", 0.4738, 0.9817, 0.4562], ["Ge", 0.7514, 0.2802, 0.4335], ["Si", 0.5381, 0.5259, 0.4375], ["Ge", 0.74, 0.7423, 0.4356], ["Si", 0.1081, 0.3708, 0.3907], ["Ge", 0.3996, 0.1003, 0.3875], ["Si", 0.1219, 0.875, 0.3898], ["Ge", 0.3872, 0.6259, 0.3952], ["Si", 0.622, 0.3899, 0.3877], ["Ge", 0.876, 0.1219, 0.3964], ["Si", 0.6081, 0.8865, 0.3975], ["Ge", 0.8972, 0.6147, 0.3976], ["Si", 0.9938, 0.2444, 0.3479], ["Ge", 0.2486, 0.998, 0.3463], ["Si", 0.9989, 0.7467, 0.349], ["Ge", 0.2454, 0.5036, 0.3517], ["Si", 0.5046, 0.2509, 0.3478], ["Ge", 0.7424, 0.9991, 0.3516], ["Si", 0.5048, 0.7538, 0.3498], ["Ge", 0.7574, 0.5126, 0.3484], ["Si", 0.1223, 0.125, 0.3047], ["Ge", 0.3778, 0.375, 0.3047], ["Si", 0.1223, 0.625, 0.3047], ["Ge", 0.3778, 0.875, 0.3047], ["Si", 0.6223, 0.125, 0.3047], ["Ge", 0.8778, 0.375, 0.3047], ["Si", 0.6223, 0.625, 0.3047], ["Ge", 0.8778, 0.875, 0.3047], ["Si", 0.0027, 0.0, 0.2611], ["Ge", 0.2472, 0.25, 0.2611], ["Si", 0.0027, 0.5, 0.2611], ["Ge", 0.2472, 0.75, 0.2611], ["Si", 0.5027, 0.0, 0.2611], ["Ge", 0.7472, 0.25, 0.2611], ["Si", 0.5027, 0.5, 0.2611], ["Ge", 0.7472, 0.75, 0.2611], ["Si", 0.1223, 0.375, 0.2176], ["Ge", 0.3778, 0.125, 0.2176], ["Si", 0.1223, 0.875, 0.2176], ["Ge", 0.3778, 0.625, 0.2176], ["Si", 0.6223, 0.375, 0.2176], ["Ge", 0.8778, 0.125, 0.2176], ["Si", 0.6223, 0.875, 0.2176], ["Ge", 0.8778, 0.625, 0.2176], ["Si", 0.0027, 0.25, 0.1741], ["Ge", 0.2472, 0.0, 0.1741], ["Si", 0.0027, 0.75, 0.1741], ["Ge", 0.2472, 0.5, 0.1741], ["Si", 0.5027, 0.25, 0.1741], ["Ge", 0.7472, 0.0, 0.1741], ["Si", 0.5027, 0.75, 0.1741], ["Ge", 0.7472, 0.5, 0.1741], ["Si", 0.1223, 0.125, 0.1306], ["Ge", 0.3778, 0.375, 0.1306], ["Si", 0.1223, 0.625, 0.1306], ["Ge", 0.3778, 0.875, 0.1306], ["Si", 0.6223, 0.125, 0.1306], ["Ge", 0.8778, 0.375, 0.1306], ["Si", 0.6223, 0.625, 0.1306], ["Ge", 0.8778, 0.875, 0.1306], ["Si", 0.0024, 0.9956, 0.0859], ["Ge", 0.2468, 0.2509, 0.0861], ["Si", 0.0042, 0.5012, 0.0876], ["Ge", 0.2519, 0.748, 0.087], ["Si", 0.5065, 0.9963, 0.0871], ["Ge", 0.7543, 0.2467, 0.0872], ["Si", 0.5014, 0.5026, 0.0876], ["Ge", 0.7493, 0.7535, 0.0841], ["Si", 0.0996, 0.3603, 0.0453], ["Ge", 0.3876, 0.127, 0.044], ["Si", 0.1245, 0.8652, 0.0431], ["Ge", 0.3859, 0.6307, 0.0414], ["Si", 0.6275, 0.3776, 0.0479], ["Ge", 0.8817, 0.1228, 0.0409], ["Si", 0.6043, 0.8614, 0.0415], ["Ge", 0.8965, 0.6329, 0.0407], ["Si", 0.0185, 0.1669, 0.9844], ["Ge", 0.2408, 0.0076, 0.003], ["Si", 0.0421, 0.7267, 0.9916], ["Ge", 0.2275, 0.4998, 0.0094], ["Si", 0.5259, 0.2452, 0.0036], ["Ge", 0.7135, 0.0175, 0.003], ["Si", 0.517, 0.687, 0.982], ["Ge", 0.7461, 0.5135, 0.005], ["O", 0.5359, 0.4811, 0.7242], ["Ta", 0.2421, 0.186, 0.7232], ["O", 0.1131, 0.2436, 0.5852], ["Ta", 0.7531, 0.5658, 0.6652], ["O", 0.8016, 0.4051, 0.868], ["Ta", 0.1847, 0.0955, 0.6128], ["Ta", 0.6056, 0.5786, 0.7656], ["O", 0.2062, 0.9423, 0.6389], ["O", 0.6134, 0.2899, 0.8131], ["O", 0.8516, 0.2605, 0.557], ["Ta", 0.9015, 0.5944, 0.7695], ["O", 0.2714, 0.1479, 0.7785], ["O", 0.2832, 0.968, 0.8328], ["O", 0.1939, 0.0061, 0.7199], ["O", 0.5817, 0.5262, 0.8923], ["Ta", 0.5511, 0.3189, 0.6991], ["Ta", 0.1288, 0.6126, 0.5203], ["O", 0.5216, 0.5256, 0.8114], ["O", 0.3148, 0.444, 0.8853], ["O", 0.005, 0.8024, 0.9506], ["O", 0.0052, 0.2884, 0.9568], ["O", 0.0416, 0.0774, 0.8002], ["O", 0.3909, 0.2741, 0.7167], ["Ta", 0.0688, 0.6443, 0.6676], ["O", 0.03, 0.4847, 0.5575], ["O", 0.2587, 0.5602, 0.5548], ["O", 0.3472, 0.1294, 0.5946], ["O", 0.129, 0.8507, 0.7885], ["O", 0.7724, 0.0596, 0.4987], ["O", 0.5258, 0.0862, 0.799], ["Ta", 0.5753, 0.7501, 0.6213], ["O", 0.0953, 0.2676, 0.7373], ["O", 0.8275, 0.1995, 0.9114], ["Ta", 0.7817, 0.0365, 0.8954], ["Ta", 0.2537, 0.8471, 0.7453], ["O", 0.2174, 0.7071, 0.4834], ["O", 0.4965, 0.0496, 0.8954], ["O", 0.3676, 0.4169, 0.6134], ["O", 0.694, 0.4136, 0.6713], ["O", 0.4203, 0.6766, 0.6221], ["O", 0.6555, 0.9931, 0.7341], ["Ta", 0.5725, 0.8669, 0.7131], ["Ta", 0.6452, 0.4339, 0.8471], ["O", 0.7754, 0.8033, 0.488], ["Ta", 0.9991, 0.2756, 0.7869], ["O", 0.3256, 0.308, 0.4552], ["O", 0.967, 0.9381, 0.7286], ["O", 0.4992, 0.4519, 0.4795], ["Ta", 0.2027, 0.1244, 0.8365], ["O", 0.4134, 0.8975, 0.7282], ["Ta", 0.0027, 0.9079, 0.5355], ["O", 0.053, 0.5291, 0.4762], ["O", 0.9835, 0.0499, 0.9561], ["O", 0.1499, 0.6798, 0.6145], ["O", 0.4426, 0.5929, 0.9509], ["O", 0.1423, 0.119, 0.4456], ["O", 0.4622, 0.1172, 0.4784], ["O", 0.6231, 0.8139, 0.571], ["O", 0.5413, 0.8924, 0.6537], ["O", 0.1317, 0.6134, 0.9722], ["O", 0.48, 0.3293, 0.9649], ["O", 0.6545, 0.2617, 0.4812], ["O", 0.5716, 0.2807, 0.5546], ["Ta", 0.1812, 0.5273, 0.9127], ["O", 0.6186, 0.1433, 0.9876], ["O", 0.8575, 0.9197, 0.5606], ["O", 0.6497, 0.0567, 0.5641], ["O", 0.651, 0.63, 0.9845], ["O", 0.921, 0.967, 0.8788], ["Ta", 0.2541, 0.8007, 0.841], ["O", 0.743, 0.5398, 0.8028], ["Ta", 0.6977, 0.9124, 0.5255], ["Ta", 0.512, 0.1726, 0.8509], ["O", 0.2194, 0.9423, 0.9511], ["O", 0.0031, 0.9567, 0.4796], ["O", 0.6738, 0.6054, 0.6142], ["O", 0.7977, 0.4388, 0.9568], ["O", 0.1151, 0.8468, 0.8716], ["O", 0.1823, 0.7635, 0.7023], ["Ta", 0.8899, 0.3573, 0.9184], ["O", 0.5441, 0.3169, 0.8851], ["O", 0.6938, 0.1103, 0.8497], ["O", 0.862, 0.3808, 0.4573], ["O", 0.213, 0.6516, 0.8761], ["O", 0.2029, 0.5271, 0.6655], ["O", 0.2207, 0.1824, 0.6629], ["O", 0.0355, 0.7419, 0.5399], ["Ta", 0.0729, 0.9427, 0.9188], ["O", 0.6328, 0.628, 0.4519], ["O", 0.3541, 0.304, 0.5383], ["O", 0.77, 0.5848, 0.7287], ["O", 0.5275, 0.254, 0.6445], ["O", 0.7365, 0.979, 0.9488], ["O", 0.1568, 0.1471, 0.9984], ["O", 0.0323, 0.4605, 0.9008], ["O", 0.0526, 0.3066, 0.4941], ["Ta", 0.4534, 0.2882, 0.4919], ["O", 0.5586, 0.919, 0.4929], ["O", 0.9143, 0.7471, 0.7932], ["O", 0.6738, 0.8825, 0.8779], ["O", 0.8398, 0.2219, 0.7836], ["O", 0.0993, 0.2757, 0.8332], ["O", 0.6616, 0.7258, 0.6779], ["O", 0.1366, 0.084, 0.8881], ["Ta", 0.7126, 0.1819, 0.5335], ["O", 0.5144, 0.8116, 0.9536], ["Ta", 0.0671, 0.9402, 0.6754], ["Ta", 0.4368, 0.2727, 0.5926], ["Ta", 0.9609, 0.9276, 0.7855], ["O", 0.0163, 0.0669, 0.6444], ["O", 0.5826, 0.7425, 0.7567], ["Ta", 0.6909, 0.1187, 0.7823], ["O", 0.2697, 0.4417, 0.9581], ["O", 0.9186, 0.5618, 0.6522], ["O", 0.351, 0.9019, 0.4568], ["O", 0.4115, 0.7998, 0.8688], ["O", 0.8044, 0.9875, 0.7932], ["O", 0.9692, 0.4456, 0.7888], ["O", 0.3194, 0.7423, 0.7873], ["Ta", 0.0102, 0.3233, 0.5499], ["Ta", 0.5243, 0.8841, 0.9003], ["O", 0.1099, 0.0056, 0.563], ["Ta", 0.45, 0.4435, 0.9217], ["Ta", 0.2862, 0.5721, 0.6144], ["O", 0.3468, 0.2056, 0.8532], ["O", 0.0122, 0.6116, 0.7265], ["O", 0.9881, 0.7988, 0.6578], ["O", 0.6435, 0.2234, 0.7321]]}, "structure_after_r2scan": {"lattice_angstrom": [[11.106, 0.0, 0.0], [0.0, 11.106, 0.0], [0.0, 0.0, 31.898]], "sites_fractional": [["Si", 0.0371, 0.0162, 0.4332], ["Ge", 0.2397, 0.2131, 0.4164], ["Si", 0.0037, 0.3981, 0.4511], ["Ge", 0.268, 0.7744, 0.4336], ["Si", 0.475, 0.9769, 0.4505], ["Ge", 0.7523, 0.2787, 0.4312], ["Si", 0.5375, 0.5197, 0.4359], ["Ge", 0.7418, 0.7319, 0.4343], ["Si", 0.1116, 0.3625, 0.3894], ["Ge", 0.3979, 0.0981, 0.3868], ["Si", 0.1198, 0.8701, 0.3888], ["Ge", 0.3843, 0.6227, 0.3958], ["Si", 0.621, 0.3851, 0.3863], ["Ge", 0.8751, 0.1189, 0.3966], ["Si", 0.6131, 0.8778, 0.3983], ["Ge", 0.901, 0.6091, 0.3975], ["Si", 0.992, 0.2418, 0.3472], ["Ge", 0.2464, 0.9954, 0.3458], ["Si", 0.9954, 0.744, 0.3482], ["Ge", 0.2447, 0.5009, 0.3511], ["Si", 0.5013, 0.2482, 0.347], ["Ge", 0.741, 0.996, 0.3513], ["Si", 0.5032, 0.7514, 0.3499], ["Ge", 0.757, 0.511, 0.348], ["Si", 0.1223, 0.125, 0.3047], ["Ge", 0.3778, 0.375, 0.3047], ["Si", 0.1223, 0.625, 0.3047], ["Ge", 0.3778, 0.875, 0.3047], ["Si", 0.6223, 0.125, 0.3047], ["Ge", 0.8778, 0.375, 0.3047], ["Si", 0.6223, 0.625, 0.3047], ["Ge", 0.8778, 0.875, 0.3047], ["Si", 0.0027, 0.0, 0.2611], ["Ge", 0.2472, 0.25, 0.2611], ["Si", 0.0027, 0.5, 0.2611], ["Ge", 0.2472, 0.75, 0.2611], ["Si", 0.5027, 0.0, 0.2611], ["Ge", 0.7472, 0.25, 0.2611], ["Si", 0.5027, 0.5, 0.2611], ["Ge", 0.7472, 0.75, 0.2611], ["Si", 0.1223, 0.375, 0.2176], ["Ge", 0.3778, 0.125, 0.2176], ["Si", 0.1223, 0.875, 0.2176], ["Ge", 0.3778, 0.625, 0.2176], ["Si", 0.6223, 0.375, 0.2176], ["Ge", 0.8778, 0.125, 0.2176], ["Si", 0.6223, 0.875, 0.2176], ["Ge", 0.8778, 0.625, 0.2176], ["Si", 0.0027, 0.25, 0.1741], ["Ge", 0.2472, 0.0, 0.1741], ["Si", 0.0027, 0.75, 0.1741], ["Ge", 0.2472, 0.5, 0.1741], ["Si", 0.5027, 0.25, 0.1741], ["Ge", 0.7472, 0.0, 0.1741], ["Si", 0.5027, 0.75, 0.1741], ["Ge", 0.7472, 0.5, 0.1741], ["Si", 0.1223, 0.125, 0.1306], ["Ge", 0.3778, 0.375, 0.1306], ["Si", 0.1223, 0.625, 0.1306], ["Ge", 0.3778, 0.875, 0.1306], ["Si", 0.6223, 0.125, 0.1306], ["Ge", 0.8778, 0.375, 0.1306], ["Si", 0.6223, 0.625, 0.1306], ["Ge", 0.8778, 0.875, 0.1306], ["Si", 0.0016, 0.994, 0.0859], ["Ge", 0.2447, 0.2521, 0.0863], ["Si", 0.0051, 0.5003, 0.0877], ["Ge", 0.2531, 0.7459, 0.0873], ["Si", 0.5052, 0.9956, 0.0868], ["Ge", 0.7547, 0.246, 0.0871], ["Si", 0.5011, 0.5014, 0.0881], ["Ge", 0.7488, 0.7529, 0.0844], ["Si", 0.0894, 0.3517, 0.045], ["Ge", 0.3844, 0.1266, 0.0439], ["Si", 0.1236, 0.8611, 0.0435], ["Ge", 0.3796, 0.6214, 0.0412], ["Si", 0.6249, 0.375, 0.048], ["Ge", 0.8755, 0.1149, 0.0406], ["Si", 0.5995, 0.8541, 0.041], ["Ge", 0.8934, 0.629, 0.0404], ["Si", 0.011, 0.1628, 0.9861], ["Ge", 0.2364, 0.0062, 0.0042], ["Si", 0.0383, 0.7229, 0.9926], ["Ge", 0.2209, 0.4893, 0.012], ["Si", 0.5258, 0.2406, 0.0043], ["Ge", 0.7074, 0.0097, 0.0039], ["Si", 0.5146, 0.6863, 0.9864], ["Ge", 0.7416, 0.5097, 0.0054], ["O", 0.5255, 0.4616, 0.7215], ["Ta", 0.2288, 0.1751, 0.7201], ["O", 0.1014, 0.2139, 0.5795], ["Ta", 0.7476, 0.5498, 0.6633], ["O", 0.7928, 0.3958, 0.8671], ["Ta", 0.1719, 0.0743, 0.6103], ["Ta", 0.5946, 0.56, 0.763], ["O", 0.2003, 0.926, 0.64], ["O", 0.6072, 0.2762, 0.8124], ["O", 0.8441, 0.2561, 0.5534], ["Ta", 0.8892, 0.5802, 0.7689], ["O", 0.2604, 0.1524, 0.7759], ["O", 0.2671, 0.9537, 0.8217], ["O", 0.1848, 0.996, 0.7207], ["O", 0.5744, 0.5165, 0.891], ["Ta", 0.5423, 0.301, 0.6953], ["Ta", 0.1288, 0.6034, 0.5184], ["O", 0.5121, 0.5086, 0.8092], ["O", 0.3085, 0.4398, 0.8875], ["O", 0.001, 0.7976, 0.9508], ["O", 0.9924, 0.2814, 0.9569], ["O", 0.0327, 0.0591, 0.7982], ["O", 0.381, 0.2563, 0.7108], ["Ta", 0.0631, 0.6275, 0.668], ["O", 0.0364, 0.467, 0.5556], ["O", 0.2607, 0.5544, 0.5537], ["O", 0.335, 0.1117, 0.5936], ["O", 0.1094, 0.8256, 0.788], ["O", 0.764, 0.0508, 0.4961], ["O", 0.5172, 0.0748, 0.7984], ["Ta", 0.5704, 0.7349, 0.6192], ["O", 0.0796, 0.2552, 0.7338], ["O", 0.8189, 0.1908, 0.91], ["Ta", 0.7758, 0.028, 0.8956], ["Ta", 0.2418, 0.8366, 0.7475], ["O", 0.2153, 0.7049, 0.4835], ["O", 0.4916, 0.0451, 0.8971], ["O", 0.351, 0.3976, 0.6124], ["O", 0.6863, 0.3987, 0.6686], ["O", 0.4165, 0.6584, 0.6204], ["O", 0.6433, 0.9762, 0.7335], ["Ta", 0.5616, 0.8497, 0.7119], ["Ta", 0.6365, 0.4226, 0.8465], ["O", 0.7747, 0.7955, 0.4876], ["Ta", 0.9885, 0.2628, 0.7844], ["O", 0.3215, 0.2999, 0.4551], ["O", 0.9558, 0.9235, 0.7276], ["O", 0.4968, 0.4438, 0.4776], ["Ta", 0.1946, 0.1098, 0.8334], ["O", 0.402, 0.8773, 0.7268], ["Ta", 0.9931, 0.8888, 0.5324], ["O", 0.0586, 0.5188, 0.4742], ["O", 0.9788, 0.0472, 0.9551], ["O", 0.1417, 0.6629, 0.6139], ["O", 0.4435, 0.5856, 0.9531], ["O", 0.1434, 0.1097, 0.4452], ["O", 0.4685, 0.1122, 0.4755], ["O", 0.6163, 0.803, 0.5696], ["O", 0.5348, 0.8751, 0.6526], ["O", 0.1274, 0.6106, 0.9722], ["O", 0.4792, 0.3211, 0.9644], ["O", 0.6549, 0.2581, 0.4793], ["O", 0.5591, 0.2664, 0.5517], ["Ta", 0.1725, 0.5201, 0.9151], ["O", 0.62, 0.1407, 0.9879], ["O", 0.8513, 0.9116, 0.5584], ["O", 0.6435, 0.0479, 0.5618], ["O", 0.6495, 0.6281, 0.9848], ["O", 0.9147, 0.9566, 0.8793], ["Ta", 0.2473, 0.7851, 0.8417], ["O", 0.7316, 0.5234, 0.8006], ["Ta", 0.6893, 0.9039, 0.5235], ["Ta", 0.5059, 0.1624, 0.8514], ["O", 0.2151, 0.9412, 0.9511], ["O", 0.9988, 0.9499, 0.4779], ["O", 0.6726, 0.5932, 0.612], ["O", 0.7892, 0.4341, 0.9558], ["O", 0.1165, 0.8432, 0.8726], ["O", 0.1711, 0.7535, 0.7036], ["Ta", 0.8815, 0.3504, 0.9185], ["O", 0.5331, 0.3086, 0.8834], ["O", 0.6859, 0.0962, 0.8487], ["O", 0.8577, 0.3856, 0.454], ["O", 0.2023, 0.6407, 0.8754], ["O", 0.1966, 0.5157, 0.6661], ["O", 0.1988, 0.1675, 0.6601], ["O", 0.0208, 0.7214, 0.537], ["Ta", 0.0691, 0.9375, 0.9206], ["O", 0.6335, 0.6194, 0.4514], ["O", 0.3442, 0.2912, 0.5366], ["O", 0.7606, 0.5664, 0.727], ["O", 0.5231, 0.2408, 0.6403], ["O", 0.7239, 0.9711, 0.948], ["O", 0.1523, 0.1429, 0.9965], ["O", 0.0257, 0.4513, 0.9016], ["O", 0.0413, 0.2955, 0.4895], ["Ta", 0.4514, 0.2806, 0.4903], ["O", 0.5535, 0.9117, 0.4907], ["O", 0.8949, 0.733, 0.7924], ["O", 0.6641, 0.871, 0.8779], ["O", 0.8299, 0.2064, 0.7819], ["O", 0.0887, 0.2596, 0.8302], ["O", 0.6538, 0.7075, 0.6763], ["O", 0.1337, 0.0735, 0.8855], ["Ta", 0.7066, 0.174, 0.5307], ["O", 0.5023, 0.8049, 0.9545], ["Ta", 0.059, 0.9221, 0.6751], ["Ta", 0.4224, 0.2564, 0.5895], ["Ta", 0.9495, 0.9115, 0.7847], ["O", 0.0045, 0.0431, 0.6421], ["O", 0.5697, 0.7234, 0.7547], ["Ta", 0.6798, 0.1044, 0.7813], ["O", 0.2629, 0.4351, 0.9596], ["O", 0.9142, 0.5443, 0.6518], ["O", 0.3496, 0.8993, 0.4544], ["O", 0.3982, 0.8032, 0.8697], ["O", 0.7927, 0.9735, 0.7918], ["O", 0.959, 0.4317, 0.7873], ["O", 0.3076, 0.7263, 0.7873], ["Ta", 0.0057, 0.3088, 0.5458], ["Ta", 0.5185, 0.8788, 0.9023], ["O", 0.106, 0.9731, 0.5627], ["Ta", 0.444, 0.4402, 0.9237], ["Ta", 0.28, 0.5579, 0.613], ["O", 0.3399, 0.1883, 0.8511], ["O", 0.0007, 0.5993, 0.7262], ["O", 0.9815, 0.7819, 0.657], ["O", 0.6327, 0.2065, 0.7298]]}, "definitions": "The barrier for holes is the channel's valence edge less the insulator's, and that for electrons is the insulator's conduction edge less the channel's. By our own rule, the glass's valence edge passes over one filled level for every 20 anions, which in oxides usually puts it 0.2 to 0.7 eV under the highest, and with nitrogen can put it further. Its conduction edge passes over up to as many empty levels that are spread over fewer than ten atoms.", "run_times": ["r²SCAN and HSE06 on the channel's crystal in our DFT code (8 atoms): 40 s on 16 vCPUs (AMD EPYC).", "melt, quench and vibrations of the glass with PET-MAD, 6 runs (98 atoms): 900 to 1,981 s each on 4 vCPUs (AMD EPYC, Intel Xeon).", "r²SCAN relaxation of the glass in our DFT code, 6 runs (98 atoms): 135 to 507 s each on 16 vCPUs (AMD EPYC, Intel Xeon).", "levels of the glass in our DFT code, once with HSE06 and twice with dielectric-dependent PBE0, 6 runs (98 atoms): 205 to 414 s each on 16 vCPUs (AMD EPYC).", "melt and quench of the insulator on the channel with PET-MAD, 10 runs (216 atoms): 1,024 to 3,684 s each on 16 vCPUs (AMD EPYC).", "r²SCAN relaxation of the stack in our DFT code, 10 runs (216 atoms): 202 to 468 s each on 16 vCPUs (AMD EPYC, Intel Xeon)."]}